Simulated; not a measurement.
{"formula": "La2YGaO", "space_group": "P4/mmm", "property": "electric field gradients and quadrupole couplings", "method": {"name": "r²SCAN", "program": "dft", "known_error": "In our tests on 74 crystals, 83 quadrupole couplings of various elements lay typically 10% from the measured ones, and within 25% four times in five, though small ones can be far off."}, "notes": ["The gradients are for atoms at rest. Vzz is the tensor's principal value of largest size. A coupling is the size of eQVzz/h, for the isotope's tabulated quadrupole moment Q (Stone, IAEA, INDC(NDS)-0833, 2021)."], "caution": "Some of these results are doubtful; see the notes after them.", "structure": {"cell": {"a": 5.031, "c": 4.693}, "sites": [["La", "2e", 0, 0.5, 0.5], ["Y", "1a", 0, 0, 0], ["Ga", "1c", 0.5, 0.5, 0], ["O", "1b", 0, 0, 0.5]], "relaxed_in": "r²SCAN", "starting_structure": "a calculated one from the Alexandria database"}, "values": {"sites": {"La": {"Vzz_1e21_V_per_m2": -8.03, "asymmetry": 0.21, "isotope": "139La", "quadrupole_coupling_size_MHz": 40.0, "highest_NQR_line_MHz": 8.53}, "Y": {"Vzz_1e21_V_per_m2": -11.1, "asymmetry": 0.0}, "Ga": {"Vzz_1e21_V_per_m2": -2.79, "asymmetry": 0.0, "Vzz_axis": "along c", "isotope": "69Ga", "quadrupole_coupling_size_MHz": 11.6, "highest_NQR_line_MHz": 5.78}, "O": {"Vzz_1e21_V_per_m2": 0.46, "asymmetry": 0.0, "isotope": "17O", "quadrupole_coupling_size_MHz": 0.283, "highest_NQR_line_MHz": 0.085}}}, "ground_state": {"method": "r²SCAN", "program": "dft", "energy_above_hull_meV_per_atom": 100, "magnetic_order": "none"}, "notes_on_the_results": {"notes": ["By Löwdin's projections, Ga's p orbital along the axis of Vzz holds 0.81 electrons, and the two across it 0.81 each on average. These counts move charge from anions to cations, so they compare only between sites with like neighbours, and to about 0.03 electron. In our tests an imbalance of under 0.2 electron followed the gradient poorly.", "At La, Y and O, a coarser mesh of k-points may change the gradient by up to a quarter, or by 0.04 × 10²¹ V/m² where it is small."]}, "run_times": {"this_property": ["r²SCAN single point with electric field gradients, 2 runs (5 atoms): 36 s (1,568 k-points) and 38 s (3,072 k-points) on 4 vCPUs (Intel Xeon).", "r²SCAN single point (5 atoms, 686 k-points): 16 s on 4 vCPUs (Intel Xeon).", "Together these used 6.0 vCPU-minutes."]}}